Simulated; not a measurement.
{"series": "SiCl* → Cl* + Si* on TaSi₂(10-12)", "what_changes": "the layer that covers the face", "about": "These values are gathered from the members' own records, and the series may have further members that aren't given here. A pair of members is compared in the methods that have both. The methods disagree on it if two put it in opposite orders, each by more than any stated margin, and it's otherwise too close to tell if one is within that margin. Signs are counted likewise. A percentage is null where the mean size is within the margin. Agreement between methods doesn't show that they're right.", "quantities": [{"quantity": "the top above the reactants, in eV", "methods_and_checks": ["Plane-wave PAW DFT. rev-vdW-DF2 made the structures and vibrations, from starts that learned potentials proposed, and r²SCAN+rVV10, optB88-vdW and RPBE are single points on those structures. optB88-vdW is close kin to rev-vdW-DF2, so their agreement shows little. RPBE has no dispersion, so it binds large fragments too weakly, to the slab and to each other. A star marks what is adsorbed. Energies are electronic, with no zero-point energy unless they say so. PET-MAD ran with D3 dispersion. A covered cell keeps its whole layer, and no barrier to getting through that is counted. Against 15 barriers of small molecules on Ru, Rh, Ir and NiAl, derived from measurements (three are those of functionals that match molecular beams, one of them RPBE), the mean absolute error was 0.41 eV (46% of the mean size) in rev-vdW-DF2, 0.50 (55%) in r²SCAN+rVV10, 0.35 (39%) in optB88-vdW and 0.16 (18%) in RPBE. On average rev-vdW-DF2 put the 7 from the gas 0.56 eV (77%) too low, the 5 splittings on the surface 0.29 eV (31%) too low and the 3 recombinations 0.28 eV (22%) too high. In rev-vdW-DF2, 29 differences between them of over 0.2 eV (0.87 on average) were 58% off, and 86% had the right sign. So rev-vdW-DF2 missed our pass mark (0.2 eV and 25%, with differences under 50% off and 85% right in sign). RPBE met it. Trends between faces are barely tested. No measured case had a halogen, a precursor or a large ligand, or was on Mo or a silicide. That check is of clean faces. Among spectators only two values were checked, water's binding among O on Ru and CO's barrier to burning among O on Rh (with 0.44 of a layer, against the measured 0.5), and the mean absolute error was 0.18 eV (20% of the mean size) in rev-vdW-DF2, 0.33 (37%) in r²SCAN+rVV10, 0.18 (21%) in optB88-vdW and 0.27 (30%) in RPBE. These are too few for a pass."], "members": [{"member": "none", "rev-vdW-DF2": 0.69, "r²SCAN+rVV10": 0.84, "optB88-vdW": 0.7, "RPBE": 0.87}, {"member": "Si*, 18 in the cell, or 11.8 a nm²", "note": "Its own record lists doubts. ", "rev-vdW-DF2": 0.79, "r²SCAN+rVV10": 0.81, "optB88-vdW": 0.83, "RPBE": 0.91}], "agreement": {"margin": 0.05, "all methods but RPBE": {"on_each_member's_sign": {"agree": 2, "disagree": 0}, "on_each_pair's_order": {"agree": 0, "disagree": 0, "too_close_to_tell": 1}}, "all methods": {"on_each_member's_sign": {"agree": 2, "disagree": 0}, "on_each_pair's_order": {"agree": 0, "disagree": 0, "too_close_to_tell": 1}}, "r²SCAN+rVV10 against rev-vdW-DF2": {"on_each_member's_sign": {"agree": 2, "disagree": 0}, "on_each_pair's_order": {"agree": 0, "disagree": 0, "too_close_to_tell": 1}, "mean_difference": 0.085, "mean_absolute_difference_as_percent_of_the_mean_size": 11.5, "mean_absolute_difference_in_changes_between_members_as_percent_of_their_mean_size": 130.0}, "optB88-vdW against rev-vdW-DF2": {"on_each_member's_sign": {"agree": 2, "disagree": 0}, "on_each_pair's_order": {"agree": 1, "disagree": 0}, "mean_difference": 0.025, "mean_absolute_difference_as_percent_of_the_mean_size": 3.4, "mean_absolute_difference_in_changes_between_members_as_percent_of_their_mean_size": 30.0}, "RPBE against rev-vdW-DF2": {"on_each_member's_sign": {"agree": 2, "disagree": 0}, "on_each_pair's_order": {"agree": 0, "disagree": 0, "too_close_to_tell": 1}, "mean_difference": 0.15, "mean_absolute_difference_as_percent_of_the_mean_size": 20.3, "mean_absolute_difference_in_changes_between_members_as_percent_of_their_mean_size": 60.0}}}]}